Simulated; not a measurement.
{"film": "amorphous La₂Hf₂O₇", "guest": "Be", "charge": "+2", "method": "Plane-wave PAW DFT in our DFT code, at Γ, in fixed periodic cells with one added atom of the guest. Many starts were proposed by a learned potential, and r²SCAN found every structure here, with a cutoff of 330 eV, coarse grids and a held total spin. Energies are single points at those structures, with a free spin and the program's search for lower electronic states, in r²SCAN, r²SCAN+rVV10 and PBEsol at 570 eV, and in HSE06 and DD-PBE0 at 510 eV. (The cutoffs are smooth, and the program's warnings quote their upper ends, 10% higher.) Another method may prefer another site, spin or path than r²SCAN's. DD-PBE0 is PBE0 with 1/ε∞ of exact exchange, here 0.24. A full shell with a wide gap was tested for a magnetic state only in r²SCAN. There is no spin–orbit coupling, and no thermal or zero-point term. A cell's highest filled and lowest empty Kohn–Sham levels are given where they lie at the guest, shifted for its images, which can put them outside the gap.", "cells": "The film is modelled by 6 periodic cells, with no surface, which were chosen from 8 for a low energy and a wide gap. First the learned potential PET-MAD-S 1.6 quenched them from the melt at a median rate of about 80 K/ps, with springs to keep hot anions from pairing. r²SCAN, in an earlier build of our DFT code, then aged each by keeping whichever of over 100 local disturbances lowered it, and r²SCAN+rVV10 relaxed it to zero stress. This record uses 2 of them.", "check_against_measurements": "This film and charge haven't been checked. In the method's main check, which it missed, singly charged ions' barriers in SiO₂ and As₂Se₃ were about a quarter too low. Six looser comparisons were from 56% too low to 31% too high, and four disputed or doubtful measurements were missed by factors of 2 to 9.", "known_errors": "Cells' barriers scatter by a median 21% of their mean. A missed chain leaves a barrier too high, and a missed site too low. Searched twice as hard from another seed, 11 barriers under 2.8 eV moved by a mean of 7% (37% at worst). Higher ones are usually too high: 11 moved by a mean of 12% (39% at worst), mostly downwards. The RPA, at r²SCAN's structures, differed from 113 full shells' barriers by a mean of 4%, and VASP's r²SCAN from 14 barriers by 1%. In cells four times as large, 9 barriers at charge +1 moved by a mean of 1.4%, and 3 other saddles weren't found again. Real films have rarer and deeper traps, and other defects, than a few small cells do.", "film_alone": {"atoms_in_a_cell": {"Hf": 20, "La": 20, "O": 70}, "density_g_per_cm3": 7.73, "r²SCAN_permittivity_at_Γ_as_a_median_of_three_cells": {"static": 21.91, "optical": 4.13}, "gap_at_Γ_eV": {"r²SCAN": 4.1, "r²SCAN+rVV10": 4.03, "PBEsol": 3.6, "HSE06": 5.19, "DD-PBE0": 5.84}}, "definitions": "A cell's barrier is the highest top on the lowest chain of hops found that takes the guest from its lowest site to a site at least 10 Å away, and counts from the lowest site. The search, in r²SCAN, pulled the guest from the low sites in many directions, ran elastic bands between some of them, converged the saddles that mattered, and relaxed to both sides of each. The other methods were run only at the first site and r²SCAN's one or two highest tops, so they can miss their own highest. It's that atom's own barrier, with no field and no other defect. The charge is the whole cell's, and the barrier has no correction for its images. The film's strain energy is that of its atoms as they stand, with the guest taken away, over the untouched film. Its lasting change compares the last site with the first, each emptied and relaxed. Two of the film's atoms count as bonded up to 0.33 Å over their covalent radii's sum, unless both are Si, Ge, B or P and they share two or more N, O or C neighbours. A bond is listed as broken or made only if their distance also changes by over 0.5 Å, and a metal's contacts with metals, Si or Ge aren't listed.", "this_charge's_mean_energy_over_the_stablest_at_mid-gap_eV": {"r²SCAN": 0.0, "HSE06": 0.0}, "mean_barrier_eV": {"r²SCAN": 3.02, "r²SCAN+rVV10": 3.04, "PBEsol": 2.82, "HSE06": 3.01, "DD-PBE0": 3.03}, "methods_spread_percent_of_r²SCAN's": 7, "methods_agree_on_the_cells'_order": true, "rates": {"about": "log₁₀ of the rate a second of such a move, from each method's mean barrier, with an assumed prefactor of 10¹³ a second, no field, and the film and the charge unchanged. An error of 0.2 eV is 1.5 powers of ten at 400 °C.", "100 °C": {"r²SCAN": -27.8, "r²SCAN+rVV10": -28.1, "PBEsol": -25.1, "HSE06": -27.7, "DD-PBE0": -27.9, "r²SCAN's_slowest_and_fastest_cells": [-30.4, -25.3]}, "400 °C": {"r²SCAN": -9.6, "r²SCAN+rVV10": -9.8, "PBEsol": -8.1, "HSE06": -9.5, "DD-PBE0": -9.7, "r²SCAN's_slowest_and_fastest_cells": [-11.1, -8.2]}}, "by_cell": {"cell 1": {"search": "6 paths that a learned potential proposed, 292 pulls and 15 bands met 159 sites and 33 converged saddles, in 12,861 force calls, of which the last 4,970 gained little or nothing.", "barrier_eV": {"r²SCAN+rVV10": 3.23, "PBEsol": 3.02, "HSE06": 3.23, "DD-PBE0": 3.24}, "r²SCAN": {"lowest_site": {"film's_bonds_changed": {"broken": {"Hf–O": 1, "La–O": 9}, "made": {"Hf–O": 2, "La–O": 11}}, "neighbours_Å": "O 1.57, O 1.61, O 1.63, O 1.74", "guest's_Bader_charge_e": 1.75, "cell's_moment_μB": 0, "film's_strain_energy_eV": 3.62, "atoms_within_3.6_Å_of_the_guest_xyz": "O -0.96 1.13 -0.53; O 1.56 0.36 -0.08; O -0.10 -1.47 -0.69; O -0.44 -0.44 1.63; Hf -0.69 -2.45 1.05; Hf 2.31 -1.68 -0.46; La -2.77 0.52 1.18; La -0.02 3.04 0.37; Hf 2.71 0.96 1.60; O 1.33 -2.96 0.90; O -0.36 -0.17 -3.41; Hf -0.21 -2.19 -2.68; O 1.76 -1.60 -2.54; La 2.16 0.92 -2.58; O -2.70 -2.17 0.75; O -3.39 -0.18 -1.07; Hf -0.36 0.70 3.51"}, "highest_top": {"distance_from_the_lowest_site_Å": 2.7, "film's_bonds_changed_since_then": {"broken": {"Hf–O": 2, "La–O": 12}, "made": {"Hf–O": 1, "La–O": 10}}, "neighbours_Å": "O 1.57, O 1.58, O 1.64, O 2.17", "guest's_Bader_charge_e": 1.74, "cell's_moment_μB": 0, "film's_strain_energy_eV": 4.78, "atoms_within_3.6_Å_of_the_guest_xyz": "O -0.26 0.94 1.22; O -0.55 -1.19 -0.88; O 1.59 0.17 -0.36; O -0.07 1.49 -1.58; Hf 0.95 2.30 0.00; Hf 0.95 -0.37 -2.27; O -2.56 0.73 -0.01; Hf -2.63 -1.17 -0.60; O -2.17 -1.81 1.32; La 0.02 -1.53 2.75; O 2.10 -1.45 2.02; Hf -2.20 1.65 1.83"}, "hops": [{"top_eV": 2.96, "top_is": "the highest point of a pull or a band, as no saddle converged", "neighbours_at_the_top_Å": "O 1.60, O 1.64, O 1.80, O 1.88", "next_site_eV": 0.18, "neighbours_there_Å": "O 1.60, O 1.60, O 1.63, O 1.69", "guest_moves_Å": 0.1, "film's_largest_move_Å": 2.0, "lesser_sites_passed": 1}, {"neighbours_at_the_top_Å": "O 1.57, O 1.58, O 1.64, O 2.17", "next_site_eV": 2.24, "neighbours_there_Å": "O 1.52, O 1.56, O 1.58", "guest_moves_Å": 4.3, "film's_largest_move_Å": 1.7, "lesser_sites_passed": 3}, {"top_eV": 2.8, "neighbours_at_the_top_Å": "O 1.58, O 1.61, O 1.63", "next_site_eV": 0.36, "neighbours_there_Å": "O 1.64, O 1.64, O 1.67, O 1.70", "guest_moves_Å": 3.0, "film's_largest_move_Å": 1.7, "lesser_sites_passed": 6}, {"top_eV": 2.63, "neighbours_at_the_top_Å": "O 1.56, O 1.57, O 1.80, O 2.13, Hf 2.49", "next_site_eV": 1.46, "neighbours_there_Å": "O 1.52, O 1.57, O 1.60", "guest_moves_Å": 2.9, "film's_largest_move_Å": 1.3, "lesser_sites_passed": 1}, {"top_eV": 2.85, "neighbours_at_the_top_Å": "O 1.42, O 1.45", "next_site_eV": 1.04, "neighbours_there_Å": "O 1.62, O 1.62, O 1.65, O 1.69, La 2.68", "guest_moves_Å": 3.0, "film's_largest_move_Å": 1.7, "lesser_sites_passed": 4}, {"top_eV": 2.68, "neighbours_at_the_top_Å": "O 1.53, O 1.53, O 1.62", "next_site_eV": 2.65, "neighbours_there_Å": "O 1.52, O 1.52, O 1.57", "guest_moves_Å": 1.4, "film's_largest_move_Å": 0.9}], "film's_bonds_changed_at_the_end": {"broken": {"Hf–O": 2, "La–O": 8}, "made": {"Hf–O": 1, "La–O": 8}}, "lasting_change_in_the_film_eV": -0.82}}, "cell 2": {"search": "7 paths that a learned potential proposed, 562 pulls and 28 bands met 221 sites and 70 converged saddles, in 21,706 force calls, of which the last 5,033 gained little or nothing. It had gone on from a lower site that was found after it first ended.", "barrier_eV": {"r²SCAN": 2.83, "r²SCAN+rVV10": 2.85, "PBEsol": 2.62, "HSE06": 2.79, "DD-PBE0": 2.81}, "r²SCAN": {"lowest_site": {"film's_bonds_changed": {"broken": {"Hf–O": 1, "La–O": 10}, "made": {"Hf–O": 3, "La–O": 7}}, "neighbours_Å": "O 1.63, O 1.66, O 1.67, O 1.68", "guest's_Bader_charge_e": 1.76, "cell's_moment_μB": 0, "film's_strain_energy_eV": 3.52, "atoms_within_3.6_Å_of_the_guest_xyz": "O -0.69 -0.76 1.27; O 1.33 -0.94 -0.33; O 0.28 1.62 0.31; O -0.94 -0.33 -1.36; Hf 0.88 -0.82 -2.36; Hf 0.51 -2.59 0.92; La -1.40 1.23 2.47; O 1.07 1.20 -2.79; La -2.80 -1.56 0.41; Hf 1.93 2.49 1.34; O 2.06 -1.81 2.07; Hf -0.58 3.40 -0.54; O -1.60 2.44 -2.01; Hf -2.51 0.57 -2.44"}, "highest_top": {"distance_from_the_lowest_site_Å": 4.9, "film's_bonds_changed_since_then": {"broken": {"Hf–O": 2, "La–O": 2}, "made": {"Hf–O": 1, "La–O": 2}}, "neighbours_Å": "O 1.50, O 1.55, O 1.55", "guest's_Bader_charge_e": 1.73, "cell's_moment_μB": 0, "film's_strain_energy_eV": 4.36}, "hops": [{"top_eV": 2.66, "neighbours_at_the_top_Å": "O 1.56, O 1.57, O 1.62, O 2.14", "next_site_eV": 0.76, "neighbours_there_Å": "O 1.63, O 1.64, O 1.69, O 1.74", "guest_moves_Å": 5.0, "film's_largest_move_Å": 0.8, "lesser_sites_passed": 4}, {"top_eV": 2.83, "neighbours_at_the_top_Å": "O 1.50, O 1.55, O 1.55", "next_site_eV": 1.47, "neighbours_there_Å": "O 1.62, O 1.62, O 1.65, O 1.67", "guest_moves_Å": 4.4, "film's_largest_move_Å": 1.9, "lesser_sites_passed": 4}, {"top_eV": 2.46, "neighbours_at_the_top_Å": "O 1.53, O 1.55, O 1.56, Hf 2.49", "next_site_eV": 1.92, "neighbours_there_Å": "O 1.58, O 1.58, O 1.62, O 1.79, Hf 2.40", "guest_moves_Å": 1.6, "film's_largest_move_Å": 1.6, "lesser_sites_passed": 1}, {"top_eV": 2.78, "neighbours_at_the_top_Å": "O 1.51, O 1.53, O 1.59, Hf 2.46", "next_site_eV": 1.94, "neighbours_there_Å": "O 1.60, O 1.62, O 1.70, O 1.73", "guest_moves_Å": 3.0, "film's_largest_move_Å": 0.7, "lesser_sites_passed": 4}, {"top_eV": 2.48, "neighbours_at_the_top_Å": "O 1.60, O 1.63, O 1.64", "next_site_eV": 1.96, "neighbours_there_Å": "O 1.60, O 1.64, O 1.66, O 1.69", "guest_moves_Å": 0.8, "film's_largest_move_Å": 1.3, "lesser_sites_passed": 2}, {"top_eV": 2.57, "neighbours_at_the_top_Å": "O 1.54, O 1.59, O 1.62, O 2.10", "next_site_eV": 2.49, "neighbours_there_Å": "O 1.57, O 1.64, O 1.69, O 1.76, La 2.72", "guest_moves_Å": 1.4, "film's_largest_move_Å": 0.6}], "film's_bonds_changed_at_the_end": {"broken": {"Hf–O": 1, "La–O": 9}, "made": {"Hf–O": 1, "La–O": 8}}, "lasting_change_in_the_film_eV": 0.04}}}, "run_times": ["further relaxations at one charge, in r²SCAN at the searches' cutoff, in our DFT code, 2 runs (111 atoms): 92 to 94 s each on one H100.", "a stretch of the search for hops, in r²SCAN at the searches' cutoff, in our DFT code, 6 runs (111 atoms): 426 to 1,284 s each on one H100.", "searches for saddles and their ends with a learned potential, and not DFT, 4 runs (111 atoms): 227 to 516 s each on one shared H100.", "saddles from proposed paths, in r²SCAN at the searches' cutoff, in our DFT code, 2 runs (111 atoms): 138 to 147 s each on one H100.", "bands that could complete a lower chain, in r²SCAN at the searches' cutoff, in our DFT code, 4 runs (111 atoms): 29 to 48 s each on one H100.", "single points in r²SCAN, with the search for lower states, in our DFT code, 9 runs (110 to 111 atoms): 131 to 1,165 s each on 8 vCPUs (AMD EPYC 9755).", "single points in r²SCAN, then r²SCAN+rVV10, then PBEsol, with the search for lower states, in our DFT code, 5 runs (111 atoms): 226 to 341 s each on 8 vCPUs (AMD EPYC 9755).", "single points in HSE06, then DD-PBE0, with the search for lower states, in our DFT code, 5 runs (111 atoms): 19 to 22 s each on one H100.", "relaxations of the film with the guest taken out, in r²SCAN at the searches' cutoff, in our DFT code, 3 runs (110 atoms): 344 to 806 s each on 4 vCPUs (AMD EPYC 9755)."]}